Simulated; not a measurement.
{"formula": "LiBeN", "space_group": "P2_1/c", "property": "point defect", "of": {"defect": "interstitial H"}, "method": {"name": "r²SCAN supercell at one k-point, searched from several starting structures in PBEsol, corrected for its size, and set against HSE06's band edges", "program": "VASP 6.6.1, with our DFT code for the band edges and the permittivity, and pydefect 0.10.1 for the correction", "known_error": "Hydrogen's levels were 0.07 eV from measured ones on average in eight semiconductors, though in wide gaps it came out deep where a shallow state is also seen; formation energies were 0.5 eV off for Schottky and Frenkel pairs, nearly all in halides, and a like calculation of neutral oxygen vacancies was 0.8 eV off."}, "notes": ["Charges from +1 to −1 were calculated, in a supercell of 96 atoms whose images lie 9.8 Å apart. There, at one mean-value k-point, away from Γ, VASP relaxed ten defect structures with PBEsol, and then, with r²SCAN, the best at each charge that the defect held. A relaxation stops, often at its first step in the second functional, once it is predicted to gain under 4 meV more in the first or 8 meV in the second, and that gain is counted. One that runs out of steps may have up to 50 meV left. The size correction (after Kumagai and Oba) uses a static permittivity of 7.2 to 10.4 by axis.", "Aligned by the mean electrostatic potential, HSE06's valence-band top lies 0.66 eV below r²SCAN's, and its conduction-band bottom 0.01 eV below r²SCAN's, whose gap is 3.25 eV with the supercell's settings. Unless it is said below, a deep level stays put while those edges move, so its depth changes by that edge's shift.", "Only its likeliest places were calculated, so a lower one may have been missed. Only the nearest neighbours are listed, so longer bonds may be left out. HSE06 often makes so wide a gap too narrow, by a few tenths of an eV or, in the widest, by over 2 eV, so levels may lie further from one edge or both than is given, and one just inside the true gap may be missed. The edges' error also passes into the formation energies of charged states, and of those with a shallow or localised carrier.", "The remaining notes are on the crystal's structure and ground state.", "The gap in r²SCAN is typically 20 to 30% too narrow, by our tests."], "caution": "The crystal's structure or ground state is in some doubt; see the notes after the results.", "values": {"host_band_gap_eV": 3.9, "stable_charges": [1, -1], "transition_levels": [{"charges": "+1/-1", "above_valence_band_eV": 2.37, "below_conduction_band_eV": 1.53}], "formation_energy_with_fermi_level_at_valence_band_top_eV": {"+1": -0.61, "-1": 4.13}, "formation_energy_with_fermi_level_in_mid_gap_eV": 1.34, "growth_for_these_energies": {"favours_the_defect": "most", "chemical_potentials_from_elements_at_0_K_eV": {"H": -0.71}, "in_equilibrium_with": ["H₂ gas at 1000 K and 1 bar"]}}, "structure": {"cell": {"a": 4.518, "b": 4.722, "c": 5.777, "beta": 125.09}, "sites": [["Li", "4e", 0.1763, 0.042, 0.4119], ["Be", "4e", 0.4189, 0.6073, 0.6071], ["N", "4e", 0.3482, 0.6958, 0.3001]], "relaxed_in": "r²SCAN", "starting_structure": "a measured one from the Crystallography Open Database"}, "ground_state": {"method": "r²SCAN", "program": "our DFT code", "energy_above_hull_meV_per_atom": 0, "magnetic_order": "none"}, "notes_on_the_results": {"notes": ["The level (+1/−1) takes more than one electron at once (negative U), and there the charge 0 lies 0.44 eV higher with its electron self-trapped (and its self-interaction taken out).", "At a charge of +1, it has 1 N at 1.03 Å. At a charge of −1, it has 2 Be at 1.52 Å and 2 Li at 1.92 to 1.96 Å.", "The following capture's numbers are only for information, and aren't settled, since one of its two states is never stable. At a charge of 0 the defect can capture a hole from the valence-band top, which frees 2.81 eV. The atoms then move, by 1.8 amu^½ Å in mass-weighted distance, and give 2.70 eV to phonons, so the emission peaks at 0.11 eV. Of that relaxation, 0.19 eV is the correction for the cell's size, mostly for the ions' polarisation beyond it. The motion and its forces are only those within the cell. By the forces that set off that motion, the phonons' mean energy is 38 meV, and so the Huang–Rhys factor is 71. That makes the band 0.76 eV wide at half its height in the cold, and 0.95 eV at 300 K. The two states' parabolas cross 0.00 eV up, which is the classical barrier to capture without light. Any error in HSE06's gap passes into these energies. This capture is at the level (+1/0), 2.81 eV above the valence-band top and 1.09 eV below the conduction-band bottom. That isn't among the levels above, since the state at a charge of 0 misses being stable by 0.44 eV where it comes nearest. In that state the electron traps itself. 26% of its orbital is on one N, with 17% on one H and 16% in all on two more N, up to 4.3 Å away. The first N's bond to H, of 1.03 Å, lengthens by 0.78 Å, its 3 bonds to Be, of 1.70 to 1.77 Å, shorten by between 0.04 and 0.09 Å, and its 4 bonds to Li, of 2.21 to 2.36 Å, shorten by between 0.05 and 0.15 Å. The N moves 0.24 Å relative to those neighbours. A bond breaks between one H and one N, which part from 1.03 to 1.81 Å.", "With the Fermi level at the valence-band top, the formation energy is 2.20 eV at a charge of 0. By these runs that charge is never stable.", "H₂ is taken as no richer than at 1000 K and 1 bar, and all else is at 0 K. With the Fermi level less than 0.61 eV above the valence-band top its energy is below zero, so it would form until it had pushed the Fermi level back.", "The remaining notes are on the crystal's structure and ground state.", "Only estimates put some other structures of this formula higher, so one may still be lower. They rest partly on a stored DFT result in our DFT code's r²SCAN+rVV10, shifted by a fit to the scale of our DFT code's r²SCAN, and partly on structures that a learned potential relaxed, and DFT didn't."]}, "run_times": {"this_property": ["Our DFT code, r²SCAN single point (12 atoms, 90 k-points): 7 s on 4 vCPUs (AMD EPYC).", "Our DFT code, HSE06 single point with band energies (12 atoms, 48 k-points, bands at 1 k-point): 16 s on 16 vCPUs (AMD EPYC).", "Our DFT code, r²SCAN single point with band energies (12 atoms, 180 k-points, bands at 4 k-points): 7 s on 4 vCPUs (AMD EPYC).", "Our DFT code, r²SCAN DFPT Γ-point phonons, permittivity and Born charges with their ground state (12 atoms, 90 k-points, further k-points of its own for the field's response): 19 s on 16 vCPUs (AMD EPYC).", "pydefect, finite-size charge corrections, 18 runs: 2 to 5 s each on 4 vCPUs (AMD EPYC), summing to 51 s.", "Its runs, timed or not, include those on the perfect crystal, and any on an element, but not those behind its hull of competing phases."]}}